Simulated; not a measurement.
{"formula": "K3V2MoO8", "space_group": "P-3m1", "property": "magnetic ground state among collinear orders", "method": {"name": "r²SCAN+U (U = 1 eV on V and 2.7 eV on Mo)", "program": "dft", "known_error": "On oxides and halides with a U in our tests, it told rightly whether a magnet has a net moment or is an antiferromagnet in 158 of 184, missed measured ordered moments by 0.3 μB on average, and gave an order to 10 of 11 that really have none. Its competing phases and elements may have used any of our builds. Put on one zero, their energies agreed within 0.13 meV per atom in nine of ten, but about one magnetic run in fifty ended in another state."}, "notes": ["The moments are spins alone, and a site's is that within a sphere whose radius is about 0.4 of its atom's shortest bond. That holds only a third to three quarters of a 4d or 5d ion's spin.", "The gap in r²SCAN+U may be too narrow, but a U on Mo or W can also open a gap in a crystal that is really a metal."], "caution": "Some of these results are doubtful; see the notes after them.", "structure": {"cell": {"a": 5.742, "c": 7.408}, "sites": [["K", "1a", 0, 0, 0], ["K", "2d", "1/3", "2/3", 0.3198], ["V", "2d", "1/3", "2/3", 0.752], ["Mo", "1b", 0, 0, 0.5], ["O", "2d", "1/3", "2/3", 0.9744], ["O", "6i", 0.1701, 0.8299, 0.669]], "relaxed_in": "r²SCAN+U (U = 1 eV on V and 2.7 eV on Mo)", "starting_structure": "a calculated one from the Alexandria database"}, "values": {"magnetic_order": "antiferromagnetic", "kind_of_order_is_decided_in_this_method": true, "net_moment_μB_per_formula_unit": 0.0, "site_moments_μB": {"Mo": [1.66, -1.66]}, "list_of_orders": [{"order": "the ground state's order (spins opposed in 2/3 of the Mo–Mo pairs at 5.74 Å and all at 7.41 Å)", "energy_meV_per_magnetic_atom": -15.3}, {"order": "spins opposed in 2/3 of the Mo–Mo pairs at 5.74 Å and none at 7.41 Å", "energy_meV_per_magnetic_atom": -15.1}, {"order": "spins opposed in none of the Mo–Mo pairs at 5.74 Å and all at 7.41 Å", "energy_meV_per_magnetic_atom": -0.2}, {"order": "parallel spins", "energy_meV_per_magnetic_atom": 0}]}, "ground_state": {"method": "r²SCAN+U", "program": "dft", "energy_above_hull_meV_per_atom": 0}, "notes_on_the_results": {"notes": ["By their coarse meshes of k-points, the list's energies can be several meV off.", "Spins are opposed in 2/3 of the Mo–Mo pairs at 5.74 Å and in all at 7.41 Å. The spins form alternating (011) layers, 4.1 Å apart.", "This is the lowest state found from five collinear starts. The list's distances and energies, per Mo, are from rougher runs with fewer k-points, on the structure relaxed from parallel spins. With the two compared states relaxed and with the full k-points, this state lies 15.9 meV per Mo below parallel spins. The list leaves out the state without moments, which lies at +2075.", "By our own fit to the orders' energies, the Mo–Mo pairs at 5.74 Å favour opposed spins, yet this order has 1/3 of them parallel. So a non-collinear order, which this search leaves out, is likely to be lower."]}}